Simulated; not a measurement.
{"formula": "FeGa3", "space_group": "P4_2/mnm", "property": "relaxed structure and ground state", "method": {"name": "r²SCAN+rVV10", "program": "dft", "in_general": "The crystal is relaxed with density functional theory in a plane-wave PAW code, using r²SCAN+rVV10, with spin. That is r²SCAN, a meta-GGA functional, with the nonlocal rVV10 term for dispersion forces. DFT starts from a learned potential's guess (PET-MAD or PET-OMat) where that lies near the starting structure, and from the starting structure too where the guess goes far. A few collinear magnetic orders are tried wherever a moment survives, and the relaxation keeps the starting symmetry unless such an order lowers it. All this is at 0 K, for perfectly ordered crystals, without zero-point energy, spin–orbit coupling or a Hubbard U.", "caveats": ["r²SCAN puts the magnetic metals Cr, Fe and Co too low in energy beside many of their compounds, so one that has been made can seem unstable, most of all where that element is among its competing phases. In our tests, the formation energies of CoSb, Co₂P, Zr₂Co, HfCo₂, FeGe, FeSi and Cr₃Si lay about 0.1 to 0.2 eV per atom above measured ones, but those of Pt's alloys with Cr or Fe (CrPt₃, FePt, FePt₃ and Fe₃Pt) lay about as far below."]}, "notes": ["r²SCAN puts the magnetic metals Cr, Fe and Co too low in energy beside many of their compounds, so one that has been made can seem unstable, most of all where that element is among its competing phases. In our tests, the formation energies of CoSb, Co₂P, Zr₂Co, HfCo₂, FeGe, FeSi and Cr₃Si lay about 0.1 to 0.2 eV per atom above measured ones, but those of Pt's alloys with Cr or Fe (CrPt₃, FePt, FePt₃ and Fe₃Pt) lay about as far below."], "values": {"volume_Å3_per_atom": 15.37, "density_g_per_cm3": 7.16, "formation_energy_eV_per_atom": -0.11, "cohesive_energy_eV_per_atom": 3.62, "band_gap_eV": 0.58, "least_direct_gap_eV": 0.87, "magnetic_order": "none"}, "structure": {"cell": {"a": 6.168, "c": 6.465}, "sites": [["Fe", "4f", 0.1567, 0.1567, 0], ["Ga", "4c", 0, 0.5, 0], ["Ga", "8j", 0.3447, 0.3447, 0.2633]], "relaxed_in": "r²SCAN+rVV10", "starting_structure": "a measured one from the Crystallography Open Database", "before_relaxation": {"space_group": "P4_2/mnm", "cell": {"a": 6.263, "c": 6.555}, "sites": [["Fe", "4f", 0.1563, 0.1563, 0], ["Ga", "4c", 0, 0.5, 0], ["Ga", "8j", 0.3444, 0.3444, 0.262]]}}, "measured": ["Measured at an unlisted temperature: a = 6.263 Å and c = 6.555 Å (Häussermann et al., Journal of Solid State Chemistry 165, 94, 2002; COD 1534868). The relaxed volume is 4.3% smaller. In the measured cell, the relaxed fractional coordinates put every atom within 0.01 Å of its measured place."], "notes_on_the_results": {"notes": ["Relaxed FeGa₃: space group P4_2/mnm, 16 atoms in the primitive cell, 15.37 Å³ per atom, 7.16 g/cm³", "Neighbours: Fe has 8 Ga (2 at 2.33, 2 at 2.36 and 4 at 2.46 Å) and 1 Fe at 2.73 Å. Ga1 has 2 Fe at 2.33 Å (180° apart) and 8 Ga (4 at 2.79 and 4 at 2.89 Å). Ga2 has 3 Fe (1 at 2.36 and 2 at 2.46 Å) and 5 Ga (1 at 2.71, 2 at 2.79 and 2 at 2.89 Å).", "Formation energy: −0.110 eV per atom, from ferromagnetic bcc Fe (space group Im-3m) and α-Ga (space group Cmce).", "Magnetism: no moments survive from a start with parallel spins.", "Band gap (r²SCAN+rVV10): 0.58 eV, indirect, from A to a point near k = (0, 0, 0.39). The least direct gap is 0.87 eV, at a point near k = (0, 0, 0.39). Here k is in the reciprocal axes of the conventional cell."]}, "run_times": {"this_calculation": ["r²SCAN+rVV10 single point, 3 runs (16 atoms): from 23 s (256 k-points) to 7.0 min (36 k-points, spin-polarised) on 4 vCPUs (AMD EPYC), summing to 7.9 min.", "r²SCAN+rVV10 relaxation (16 atoms, 5×5×5 k-mesh, 5 steps): 21 s on 16 vCPUs (AMD EPYC).", "r²SCAN+rVV10 single point with band energies (16 atoms, 5×5×5 k-mesh, bands at 59 k-points): 10 s on 16 vCPUs (AMD EPYC).", "r²SCAN+rVV10 single point with band energies, 2 runs (16 atoms, 5×5×5 k-mesh): 23 s (bands at 6 k-points) and 28 s (bands at 10 k-points) on 4 vCPUs (AMD EPYC).", "Together these used 43 vCPU-minutes."]}}